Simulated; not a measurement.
{"formula": "ZrAuGa", "space_group": "P6_3/mmc", "property": "relaxed structure and formation energy", "method": {"name": "r²SCAN", "program": "our DFT code", "known_error": "On alloys and other crystals with few anions or none in our tests, it missed measured formation enthalpies by 0.05 eV per atom and volumes by 1.5% on average. Its competing phases and elements may have used any of our builds. Put on one zero, their energies agreed within 0.13 meV per atom in nine of ten, but about one magnetic run in fifty ended in another state."}, "notes": ["A learned potential took the relaxation's first steps, and DFT finished it. No distortion of lower symmetry was looked for, except any that an order of spins or orbitals brings, so the crystal may be unstable against one.", "The values with spin–orbit coupling rest on a further run, with no atom moved and the spins started along c. All the others leave it out. In our tests on six compounds, our DFT code and VASP differed by 0.01 eV per atom on average in the coupling's effect on the formation energy.", "The hull is built from a list of measured and predicted phases of these elements, in the same method. Most of those were relaxed by a learned potential and then loosely by DFT, which in a few left the potential's cell as it was.", "In our tests the cohesive energies of 22 transition metals missed by 0.4 eV per atom on average, and a compound carries its elements' errors in proportion.", "The states at the Fermi level are averaged over about 0.1 eV.", "The formation energy is relative to ω-Zr (lower in r²SCAN than its usual form), fcc Au and α-Ga."], "caution": "Some of these results are doubtful; see the notes after them.", "structure": {"cell": {"a": 4.44, "c": 6.411}, "sites": [["Zr", "2a", 0, 0, 0], ["Au", "2c", "1/3", "2/3", 0.25], ["Ga", "2d", "1/3", "2/3", 0.75]], "relaxed_in": "r²SCAN", "before_relaxation": {"source": "a guess, made by putting other elements into another crystal's structure, and relaxing or resizing it with learned potentials", "space_group": "P6_3/mmc", "cell": {"a": 4.423, "c": 6.45}, "sites": [["Zr", "2a", 0, 0, 0], ["Au", "2c", "1/3", "2/3", 0.25], ["Ga", "2d", "1/3", "2/3", 0.75]]}}, "values": {"formation_energy_eV_per_atom": -0.631, "energy_above_hull_meV_per_atom": 50, "cohesive_energy_eV_per_atom": 4.61, "band_gap_eV": 0.0, "states_at_fermi_level_per_eV_per_atom": 0.6, "unenhanced_sommerfeld_coefficient_mJ_per_K2_per_mol_of_atoms": 1.41, "density_g_per_cm3": 10.86, "volume_Å3_per_atom": 18.24, "magnetic_order": "antiferromagnetic", "kind_of_order_is_decided_in_this_method": false, "net_moment_μB_per_formula_unit": 0.0, "formation_energy_with_spin_orbit_eV_per_atom": -0.66, "band_gap_with_spin_orbit_eV": 0.0, "states_at_fermi_level_with_spin_orbit_per_eV_per_atom": 0.6, "dimensions_of_bonding": 3, "is_polar": false, "nearest_neighbours_Å": {"Au–Ga": 2.56, "Zr–Au": 3.02}, "neighbours": {"Zr": "6 Au at 3.02 Å, 6 Ga at 3.02 Å and 2 Zr at 3.21 Å", "Au": "5 Ga (3 at 2.56 and 2 at 3.21 Å) and 6 Zr at 3.02 Å", "Ga": "5 Au (3 at 2.56 and 2 at 3.21 Å) and 6 Zr at 3.02 Å"}, "lowest_mixture_of_other_formulas": [{"formula": "Zr2AuGa3", "space_group": "Cm", "share_of_atoms": 0.667, "formation_energy_eV_per_atom": -0.645, "structure_is_by_analogy": true}, {"formula": "ZrAu2", "space_group": "I4/mmm", "share_of_atoms": 0.333, "formation_energy_eV_per_atom": -0.637, "structure_is_from": "the Materials Project"}], "energy_above_that_mixture_meV_per_atom": 12}, "notes_on_the_results": {"notes": ["The crystal lies 50 meV per atom above another structure of this formula, one from the Materials Project in space group P-6m2. That structure has a formation energy of −0.680 eV per atom and 18.5 Å³ per atom, and is listed with 6 atoms in its primitive cell. On its own mesh of k-points, that structure's gap is zero in r²SCAN. The Materials Project or the COD lists a sample in that space group.", "The relaxed crystal is itself among the listed phases, one built by analogy with a form of ZrCuGa.", "The magnetic order is undecided, since the lowest states are too close to rank with confidence. DFT often gives a metal weak moments that the real one lacks, so this one's may not be real."]}, "run_times": {"relaxation_and_ground_state": ["The learned potential PET-MAD, first guess at the structure, which DFT may not use (6 atoms): 14 s on 4 vCPUs (Intel Xeon).", "Our DFT code, r²SCAN single point, 8 runs: from 7 s (6 atoms, 384 k-points, spin-polarised, light settings) to 1.9 min (12 atoms, 192 k-points, spin-polarised, light settings) on 4 vCPUs, summing to 4.0 min.", "Our DFT code, r²SCAN single point, 5 runs (12 atoms, spin-polarised): from 6 s to 21 s (both of those: 192 k-points, light settings) on 16 vCPUs (AMD EPYC), summing to 71 s.", "Our DFT code, r²SCAN relaxation, 3 runs (spin-polarised, 5 steps): from 7 s (6 atoms, 486 k-points) to 32 s (12 atoms, 576 k-points) on 16 vCPUs (AMD EPYC), summing to 53 s.", "Our DFT code, r²SCAN single point with band energies (12 atoms, 576 k-points, bands at 198 k-points, spin-polarised): 34 s on 16 vCPUs (AMD EPYC).", "Our DFT code, r²SCAN single point with density of states (12 atoms, 108 k-points, 864-point k-mesh for the density of states, spin-polarised): 18 s on 16 vCPUs (AMD EPYC).", "Our DFT code, r²SCAN+SOC single point with density of states (12 atoms, 108 k-points, 864-point k-mesh for the density of states): 54 s on 16 vCPUs (AMD EPYC).", "Together these used 78 vCPU-minutes."]}}